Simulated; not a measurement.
{"formula": "Rh3Ir2", "space_group": "P2_1/m", "property": "optical response and colour of a metal", "method": {"name": "r²SCAN", "program": "dft", "known_error": "In our tests on 21 metals, its reflectance near 633 nm missed the measured one by 4 percentage points in the median, but by 19 to 28 in copper, TiN and AuAl₂, and in an earlier test by 38 in VN."}, "notes": ["The spectrum is that of independent particles, without local fields or spin–orbit coupling. The free electrons' damping isn't calculated, but taken as 0.1 eV. The transitions between bands are smeared by 0.1 eV, and their lifetimes, which would smooth peaks and dips, are left out.", "A reflectance is a flat surface's at normal incidence, and the colour is that of its mirror reflection in daylight. They and ε are means over polarisations. The film is free-standing and has that mean ε, and the sunlight is AM1.5G. The sphere is far smaller than the wavelength, and a value for a range is a mean over photon energy.", "The lowest plasmon is taken as the first energy at which ε₁ rises through zero with an ε₂ under 2, or under 5 if that zero is sharp. The strongest peak of energy loss can lie far higher. Over 8 eV ε₁ often grazes zero, so the plasmon can be many eV wide, and another zero could have counted. Its energy hasn't been tested against measurement."], "values": {"unscreened_plasma_energy_of_free_electrons_eV": 8.4, "least_unscreened_plasma_energy_over_polarisations_eV": 8.27, "polarisation_of_plasmon_and_onset": "none, as they are those of the mean ε", "lowest_plasmon_eV": 9.0, "interband_onset_eV": null, "reflectance_percent": {"450 nm": 77, "550 nm": 80, "633 nm": 80, "650 nm": 80}, "permittivity_at_633_nm": {"ε1": -33, "ε2": 38}, "interband_ε2": {"0.5 eV": 157, "0.75 eV": 77, "1 eV": 55, "1.25 eV": 50, "1.5 eV": 48, "2 eV": 36, "3 eV": 16, "5 eV": 3.9}, "plasmonic_quality_−ε1/ε2_at_633_nm": 0.89, "colour_CIELAB": {"L*": 92, "a*": -1, "b*": 2, "C*": 2}, "sunlight_absorbed_by_an_opaque_piece_percent": 18, "daylight_through_a_10_nm_film_percent": 9, "width_of_hyperbolic_range_eV": 0.0, "absorption_of_a_small_sphere_in_water_um2_per_um3": {"400 to 700 nm": 6.3, "700 to 1350 nm": 1.6}, "mean_interband_ε2_from_800_to_2500_nm": 68}, "structure": {"cell": {"a": 6.032, "b": 3.817, "c": 6.038, "beta": 90.05}, "sites": [["Rh", "2e", 0.0515, 0.25, 0.1486], ["Rh", "2e", 0.6479, 0.25, 0.9521], ["Rh", "2e", 0.8494, 0.25, 0.5508], ["Ir", "2e", 0.25, 0.25, 0.7477], ["Ir", "2e", 0.4516, 0.25, 0.3517]], "relaxed_in": "r²SCAN", "starting_structure": "a calculated one from the Alexandria database"}, "ground_state": {"method": "r²SCAN", "program": "dft", "energy_above_hull_meV_per_atom": 3, "magnetic_order": "none"}, "notes_on_the_results": {"notes": ["The free electrons' plasma energy is 8.40 eV (8.5 at 36° from c, 8.4 along b and 8.3 at 36° from a). With the transitions between bands, the lowest plasmon lies at 9.00 eV, where the mean ε₁ rises through zero and ε₂, with the free electrons' part, is 2.0.", "The mean ε₂ of the transitions between bands is already over 1 at 0.3 eV, the lowest energy that is looked at, so no onset is given. A clear window, in which it stays under 1 just above the plasmon, is looked for only where the plasmon lies under 5 eV.", "The absorption of a small sphere of it in water has no strong, clear peak between 0.5 and 5 eV, but rises to 67 μm² per μm³ by 5 eV. The sphere's plasmon needs ε₁ near −3.5 and a small ε₂."]}, "run_times": {"this_property": ["r²SCAN single point with independent-particle optics (10 atoms, 400 k-points, 200-point k-mesh for the optics, 182 bands, k·p interpolation between the k-points): 3.4 min on 4 vCPUs (AMD EPYC)."]}}